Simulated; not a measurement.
{"layers_of": "Al(CH3)", "formula": "AlCH3", "series": "Only the coverage changes.", "face": "Ru(10-11)", "about": "Part of a network of reactions for the thermal atomic layer deposition of Ru on itself. The slab was cut from the crystal at rev-vdW-DF2's lattice (a = 2.711, c = 4.276 Å), and is 6.5 Å thick, with its lowest 50% of atoms held. In rev-vdW-DF2 its surface energy is 10% above that of the lowest face that was tried, (0001). In rev-vdW-DF2's tests of this slab with Cl, CO and an adatom, a finer k-mesh than the energies' moved an energy of adsorption by up to 0.02 eV (1.0%), a wider cell (where the site was the same) by 0.008 eV (0.4%), and more held layers by 0.09 eV (4.8%), where the percentages are of those energies' mean size.", "method": "Plane-wave PAW DFT in our DFT code. rev-vdW-DF2 made the structures and vibrations, from starts that learned potentials proposed, and r²SCAN+rVV10, optB88-vdW and RPBE are single points on those structures. optB88-vdW is close kin to rev-vdW-DF2, so their agreement shows little. RPBE has no dispersion, so it binds large fragments too weakly, to the slab and to each other. A star marks what is adsorbed. Energies are electronic, with no zero-point energy unless they say so. PET-MAD ran with D3 dispersion. The slab is Ru56, with its lowest 28 atoms held, in a cell of 0.93 nm² by 25 Å, with a dipole correction. Its k-mesh is 2×2 shifted for structures and 3×3 for energies, which are extrapolated from a Gaussian smearing of 0.2 eV. Each energy had a search for lower electronic states. rev-vdW-DF2's also tested for a magnet, and the other methods have spin only where it found one. Each layer is the lowest that was found with every copy whole and touching the slab, and with no atom of the slab over about 1.8 Å from its site. It has to repeat with the cell, so an order that doesn't fit is missed. Copies may not come within bonding distance, of about 1.25 single bonds, except by metal, Si or B atoms, or as bare P. Nothing here tests a layer against breaking up, or against a compound of the film.", "known_errors": ["Against 9 binding energies of H, O and small molecules on Ru, Rh and Ir, derived from measurements, the mean absolute error was 0.33 eV (29% of the mean size) in rev-vdW-DF2, 0.49 (43%) in r²SCAN+rVV10, 0.33 (29%) in optB88-vdW and 0.29 (25%) in RPBE. In rev-vdW-DF2, all of them were too strong. RPBE's error is mostly that of NH₃ and two alkanes, which it binds too weakly or not at all. In rev-vdW-DF2, 7 differences between them of over 0.2 eV (0.61 on average) were 25% off, and 100% had the right sign. So rev-vdW-DF2 missed our pass mark (0.2 eV and 25%, with differences under 50% off and 85% right in sign). Trends between faces are barely tested. No measured case had a halogen, a precursor or a large ligand, or was on Mo or a compound.", "Against the 7 densest layers seen in vacuum on Ru and Rh, the mean absolute error was 0.10 of a layer (17% of the mean size) in rev-vdW-DF2, 0.14 (23%) in r²SCAN+rVV10, 0.10 (17%) in optB88-vdW and 0.08 (14%) in RPBE. Ours end where one more molecule binds by under 30 kT, partly at assumed temperatures, and Cl's and Br's were 56% and 31% too dense in rev-vdW-DF2, though slow sticking may limit the measured ones. Against 2 measured falls of binding with coverage on Ru, the mean absolute error was 0.18 eV (41% of the mean size) in rev-vdW-DF2, 0.15 (34%) in r²SCAN+rVV10, 0.18 (40%) in optB88-vdW and 0.07 (16%) in RPBE. So rev-vdW-DF2 met our pass mark (20% in the layers, and 0.2 eV and 50% in the falls). No measured case was of a large ligand, or on Mo or a compound.", "For 42 random fragments and faces, a search twice as long from another seed differed by 0.010 eV a copy on average over 216 counts (4% of their mean change with coverage), and 0.24 at worst, where no atom of the slab had moved by over 0.8 Å. Where one had, it was 0.037 eV a copy on average over 69 counts (11% of their mean change with coverage), and 0.23 at worst.", "In 54 random cases with no spin in the narrower cells, VASP's r²SCAN+rVV10 gave the changes in a copy's mean energy with coverage within 0.011 eV of this program's on average (2.4% of their mean size), and 0.05 eV at worst."], "search": "At each count the learned potential PET-MAD began 80 to 96 relaxations, of ordered and random arrangements and of changes to the lowest. Another learned potential also ranked the lowest, with short anneals. DFT relaxed up to 4 of each count, and a lower one may exist.", "reaction": "Al(solid) + CH4(g) → Al(CH3)* + 0.5 H2(g)", "how_to_read": "A further copy's energy is the mean for those added since the row before. Structures have z from the clean slab's highest atom, and leave out H. Distances between copies leave out H. Only the last listed copy vibrates, with everything else still, and it needn't be a typical one.", "clean_face_in_rev-vdW-DF2": {"sides_Å": [[9.76, 0.0], [-4.88, 9.49]], "repeats_of_its_smallest_cell": 7, "work_function_eV": 5.2, "highest_atoms_Å": "Ru 1.23 8.14 -2.28; Ru 1.23 5.43 -2.28; Ru 6.10 6.79 -2.28; Ru 1.23 2.72 -2.28; Ru 6.10 4.07 -2.28; Ru 1.23 0.01 -2.28; Ru 6.10 1.36 -2.28; Ru 3.48 6.78 -1.94; Ru 3.48 4.07 -1.94; Ru -1.40 5.43 -1.94; Ru 3.48 1.36 -1.94; Ru -1.40 2.72 -1.94; Ru -1.40 8.14 -1.94; Ru 8.35 0.00 -1.94; Ru 0.13 6.78 -0.28; Ru 0.13 4.07 -0.28; Ru 5.01 5.43 -0.28; Ru 0.13 1.36 -0.29; Ru 5.01 2.72 -0.28; Ru 5.01 8.14 -0.29; Ru 5.01 0.01 -0.28; Ru 2.35 8.14 0.00; Ru 2.35 5.43 0.00; Ru -2.53 6.78 0.00; Ru 2.35 2.72 0.00; Ru 7.22 4.07 0.00; Ru 2.35 0.01 0.00; Ru 7.22 1.36 0.00"}, "layers": [{"copies": 1, "per_nm²": 1.1, "each_further_copy_eV": {"rev-vdW-DF2": -1.5, "r²SCAN+rVV10": -1.59, "optB88-vdW": -1.58, "RPBE": -1.08, "range": "0.51 eV, 35% of their mean size (0.09 eV without RPBE)", "signs": "agree"}, "in_rev-vdW-DF2": {"copies_by_their_bonds": {"Al to 4 Ru": 1}, "bonds_to_the_slab_Å": {"Al–Ru": "2.58 to 2.65"}, "mean_bader_charge_e": 1.13, "work_function_eV": 5.07, "largest_move_of_a_slab_atom_Å": 0.06, "the_last_copy's_wavenumbers_cm-1": "44 65 75 168 177 224 617 619 625 1148 1389 1392 2936 3018 3019", "structure_Å": "Al 8.79 2.72 1.62; C 8.84 2.72 3.58"}}, {"copies": 2, "per_nm²": 2.2, "each_further_copy_eV": {"rev-vdW-DF2": -1.57, "r²SCAN+rVV10": -1.7, "optB88-vdW": -1.63, "RPBE": -1.1, "range": "0.60 eV, 40% of their mean size (0.13 eV without RPBE)", "signs": "agree"}, "mean_of_all_copies_eV": {"rev-vdW-DF2": -1.53, "r²SCAN+rVV10": -1.64, "optB88-vdW": -1.6, "RPBE": -1.09}, "in_rev-vdW-DF2": {"copies_by_their_bonds": {"Al to 4 Ru": 2}, "bonds_to_the_slab_Å": {"Al–Ru": "2.55 to 2.68"}, "to_the_nearest_other_copy_Å": "2.95", "contacts_of_bonding_length_between_copies": {"Al–Al": 1}, "mean_bader_charge_e": 1.13, "work_function_eV": 5.03, "largest_move_of_a_slab_atom_Å": 0.1, "the_last_copy's_wavenumbers_cm-1": "67 97 104 165 195 237 615 618 629 1149 1387 1393 2933 3015 3023", "structure_Å": "Al 8.79 0.12 1.64; C 8.90 0.42 3.58; Al 3.91 6.66 1.64; C 4.01 6.36 3.58"}}, {"copies": 5, "per_nm²": 5.4, "each_further_copy_eV": {"rev-vdW-DF2": -1.52, "r²SCAN+rVV10": -1.61, "optB88-vdW": -1.6, "RPBE": -0.97, "range": "0.64 eV, 45% of their mean size (0.09 eV without RPBE)", "signs": "agree"}, "mean_of_all_copies_eV": {"rev-vdW-DF2": -1.52, "r²SCAN+rVV10": -1.62, "optB88-vdW": -1.6, "RPBE": -1.02}, "in_rev-vdW-DF2": {"copies_by_their_bonds": {"Al to 4 Ru": 5}, "bonds_to_the_slab_Å": {"Al–Ru": "2.53 to 2.68"}, "to_the_nearest_other_copy_Å": "2.89 to 2.95", "contacts_of_bonding_length_between_copies": {"Al–Al": 3}, "mean_bader_charge_e": 1.12, "work_function_eV": 4.94, "largest_move_of_a_slab_atom_Å": 0.11, "the_last_copy's_wavenumbers_cm-1": "87 116 154 167 188 250 607 618 637 1146 1387 1393 2931 3007 3022", "structure_Å": "Al -0.86 10.84 1.68; C -0.47 10.84 3.62; Al 3.97 9.37 1.64; C 4.08 9.09 3.59; Al -0.96 7.96 1.63; C -1.02 7.46 3.54; Al 8.86 2.83 1.64; C 8.98 3.12 3.59; Al 3.92 4.24 1.63; C 3.87 4.73 3.54"}}, {"copies": 6, "per_nm²": 6.5, "each_further_copy_eV": {"rev-vdW-DF2": -1.32, "r²SCAN+rVV10": -1.47, "optB88-vdW": -1.4, "RPBE": -0.55, "range": "0.92 eV, 78% of their mean size (0.15 eV without RPBE)", "signs": "agree"}, "mean_of_all_copies_eV": {"rev-vdW-DF2": -1.49, "r²SCAN+rVV10": -1.6, "optB88-vdW": -1.57, "RPBE": -0.94}, "in_rev-vdW-DF2": {"copies_by_their_bonds": {"Al to 4 Ru": 5, "Al to 3 Ru": 1}, "bonds_to_the_slab_Å": {"Al–Ru": "2.48 to 2.72"}, "to_the_nearest_other_copy_Å": "2.88 to 3.13", "contacts_of_bonding_length_between_copies": {"Al–Al": 5}, "mean_bader_charge_e": 1.12, "work_function_eV": 4.88, "largest_move_of_a_slab_atom_Å": 0.13, "the_last_copy_is_bonded": "Al to 4 Ru", "the_last_copy's_wavenumbers_cm-1": "122 151 169 217 230 254 590 625 637 1148 1388 1392 2926 3001 3029", "structure_Å": "Al 5.64 6.81 1.85; C 5.78 6.78 3.82; Al -0.84 10.83 1.68; C -0.40 10.87 3.61; Al 3.90 9.40 1.64; C 3.55 9.31 3.59; Al -0.91 7.91 1.66; C -0.50 7.50 3.55; Al 8.88 2.85 1.64; C 9.03 3.22 3.57; Al 3.83 4.21 1.64; C 3.28 4.48 3.53"}}, {"copies": 7, "per_nm²": 7.6, "each_further_copy_eV": {"rev-vdW-DF2": -1.04, "r²SCAN+rVV10": -1.24, "optB88-vdW": -1.08, "RPBE": -0.12, "range": "1.12 eV, 129% of their mean size (0.20 eV without RPBE)", "signs": "agree"}, "mean_of_all_copies_eV": {"rev-vdW-DF2": -1.42, "r²SCAN+rVV10": -1.54, "optB88-vdW": -1.5, "RPBE": -0.82}, "in_rev-vdW-DF2": {"copies_by_their_bonds": {"Al to 4 Ru": 5, "Al to 3 Ru": 2}, "bonds_to_the_slab_Å": {"Al–Ru": "2.46 to 2.72"}, "to_the_nearest_other_copy_Å": "2.83 to 3.11", "contacts_of_bonding_length_between_copies": {"Al–Al": 5}, "mean_bader_charge_e": 1.12, "work_function_eV": 4.8, "largest_move_of_a_slab_atom_Å": 0.13, "the_last_copy_is_bonded": "Al to 3 Ru", "the_last_copy's_wavenumbers_cm-1": "111 145 173 197 263 281 615 627 653 1159 1395 1405 2939 3016 3060", "structure_Å": "Al 5.62 4.24 1.88; C 5.63 4.61 3.82; Al -0.86 8.19 1.67; C -0.24 8.40 3.55; Al -0.94 5.36 1.69; C -0.62 5.20 3.65; Al -1.04 2.53 1.65; C -1.46 1.88 3.49; Al 3.86 1.53 1.66; C 3.65 1.99 3.58; Al 3.89 6.79 1.60; C 3.23 6.82 3.47; Al -4.12 9.34 1.88; C -4.07 9.09 3.84"}}, {"copies": 8, "per_nm²": 8.6, "each_further_copy_eV": {"rev-vdW-DF2": -0.85, "r²SCAN+rVV10": -0.94, "optB88-vdW": -0.93, "RPBE": 0.09, "range": "1.03 eV, 147% of their mean size (0.09 eV without RPBE)", "signs": "differ, but only by RPBE's"}, "mean_of_all_copies_eV": {"rev-vdW-DF2": -1.35, "r²SCAN+rVV10": -1.47, "optB88-vdW": -1.43, "RPBE": -0.71}, "in_rev-vdW-DF2": {"copies_by_their_bonds": {"Al to 4 Ru": 5, "Al to 3 Ru": 3}, "bonds_to_the_slab_Å": {"Al–Ru": "2.48 to 2.78"}, "to_the_nearest_other_copy_Å": "2.83 to 3.12", "contacts_of_bonding_length_between_copies": {"Al–Al": 10}, "mean_bader_charge_e": 1.13, "work_function_eV": 4.83, "largest_move_of_a_slab_atom_Å": 0.16, "the_last_copy_is_bonded": "Al to 3 Ru", "the_last_copy's_wavenumbers_cm-1": "123 159 197 234 261 344 615 632 647 1157 1397 1403 2960 3039 3074", "structure_Å": "Al 3.77 4.20 1.65; C 3.27 4.52 3.54; Al -0.61 2.71 1.66; C 0.00 2.73 3.55; Al 3.88 9.34 1.68; C 4.04 9.22 3.65; Al 5.61 6.70 1.85; C 5.76 6.61 3.81; Al -1.00 5.57 1.68; C -0.85 5.72 3.65; Al 3.77 1.23 1.64; C 3.26 0.87 3.53; Al 6.34 2.71 2.05; C 6.22 2.71 4.03; Al 0.75 8.21 1.85; C 0.91 8.31 3.81"}}, {"copies": 9, "per_nm²": 9.7, "each_further_copy_eV": {"rev-vdW-DF2": 0.21, "r²SCAN+rVV10": 0.04, "optB88-vdW": 0.21, "RPBE": 1.26, "range": "1.22 eV, 284% of their mean size (0.17 eV without RPBE)", "signs": "agree"}, "mean_of_all_copies_eV": {"rev-vdW-DF2": -1.18, "r²SCAN+rVV10": -1.3, "optB88-vdW": -1.24, "RPBE": -0.49}, "in_rev-vdW-DF2": {"copies_by_their_bonds": {"Al to 4 Ru": 5, "Al to 3 Ru": 4}, "bonds_to_the_slab_Å": {"Al–Ru": "2.44 to 2.83"}, "to_the_nearest_other_copy_Å": "2.81 to 3.07", "contacts_of_bonding_length_between_copies": {"Al–Al": 13}, "mean_bader_charge_e": 1.12, "work_function_eV": 4.75, "largest_move_of_a_slab_atom_Å": 0.21, "the_last_copy_is_bonded": "Al to 3 Ru", "the_last_copy's_wavenumbers_cm-1": "173 192 205 250 274 314 585 636 661 1163 1407 1413 2995 3066 3089", "structure_Å": "Al 1.72 3.87 2.03; C 1.93 3.76 4.00; Al -1.20 8.03 1.60; C -2.14 7.24 3.16; Al 9.17 0.03 1.65; C 9.90 0.26 3.47; Al 5.59 4.01 1.83; C 5.60 3.95 3.80; Al -1.12 2.92 1.70; C -1.06 3.29 3.65; Al 4.05 6.67 1.69; C 4.12 6.71 3.69; Al 1.26 6.71 1.99; C 0.77 6.82 3.92; Al 3.72 1.45 1.69; C 3.56 1.06 3.64; Al 6.37 0.20 2.09; C 6.65 0.35 4.06"}}, {"copies": 10, "per_nm²": 10.8, "each_further_copy_eV": {"rev-vdW-DF2": 0.89, "r²SCAN+rVV10": 0.75, "optB88-vdW": 0.93, "RPBE": 2.07, "range": "1.32 eV, 114% of their mean size (0.18 eV without RPBE)", "signs": "agree"}, "mean_of_all_copies_eV": {"rev-vdW-DF2": -0.97, "r²SCAN+rVV10": -1.1, "optB88-vdW": -1.03, "RPBE": -0.23}, "in_rev-vdW-DF2": {"copies_by_their_bonds": {"Al to 4 Ru": 5, "Al to 3 Ru": 5}, "bonds_to_the_slab_Å": {"Al–Ru": "2.48 to 2.71"}, "to_the_nearest_other_copy_Å": "2.78 to 2.94", "contacts_of_bonding_length_between_copies": {"Al–Al": 16}, "mean_bader_charge_e": 1.14, "work_function_eV": 4.8, "largest_move_of_a_slab_atom_Å": 0.17, "the_last_copy_is_bonded": "Al to 4 Ru", "the_last_copy's_wavenumbers_cm-1": "177 235 265 273 390 455 556 595 632 1134 1419 1432 3052 3153 3210", "structure_Å": "Al -1.11 5.28 1.63; C -1.28 5.03 3.57; Al 6.33 0.01 2.08; C 6.62 0.05 4.06; Al 1.60 6.60 2.03; C 1.54 6.50 4.02; Al 5.57 6.76 1.84; C 5.54 6.62 3.82; Al 4.20 9.48 1.64; C 4.67 9.43 3.55; Al 3.77 4.21 1.63; C 3.59 4.44 3.56; Al 6.47 2.90 2.03; C 6.38 2.98 4.02; Al 0.68 2.72 1.84; C 0.60 2.81 3.82; Al -1.18 8.08 1.70; C -1.29 8.07 3.68; Al 3.70 1.41 1.69; C 3.46 1.41 3.66"}}, {"copies": 11, "per_nm²": 11.9, "each_further_copy_eV": {"rev-vdW-DF2": 2.77, "r²SCAN+rVV10": 2.54, "optB88-vdW": 3.08, "RPBE": 3.56, "range": "1.02 eV, 34% of their mean size (0.54 eV without RPBE)", "signs": "agree"}, "mean_of_all_copies_eV": {"rev-vdW-DF2": -0.63, "r²SCAN+rVV10": -0.77, "optB88-vdW": -0.65, "RPBE": 0.11}, "in_rev-vdW-DF2": {"copies_by_their_bonds": {"Al to 4 Ru": 5, "Al to 3 Ru": 3, "Al to 5 Ru": 1, "Al to 4 Ru; C to 2 Ru; H to 1 Ru": 1, "Al to 1 Ru": 1}, "bonds_to_the_slab_Å": {"Al–Ru": "2.39 to 3.05", "C–Ru": "2.20 to 2.33", "H–Ru": "1.84"}, "to_the_nearest_other_copy_Å": "2.10 to 2.82", "contacts_of_bonding_length_between_copies": {"Al–Al": 20, "Al–C": 3}, "mean_bader_charge_e": 1.08, "work_function_eV": 3.95, "largest_move_of_a_slab_atom_Å": 0.29, "the_last_copy_is_bonded": "Al to 1 Ru", "the_last_copy's_wavenumbers_cm-1": "188 208 259 264 302 312 549 717 744 1199 1415 1421 2928 2997 3026", "structure_Å": "Al 9.27 0.05 1.58; C 9.27 0.75 3.46; Al -1.04 8.08 1.60; C -1.46 7.62 3.67; Al 4.20 6.80 1.57; C 4.84 7.02 3.46; Al -0.61 2.71 1.48; C -0.12 3.77 3.18; Al 1.52 9.48 2.08; C 1.54 9.42 4.09; Al -0.65 5.20 1.46; C -2.76 5.38 1.90; Al 3.67 4.11 1.69; C 3.56 4.27 3.69; Al 1.58 6.65 2.09; C 1.47 6.43 4.12; Al 6.37 2.81 2.05; C 6.59 3.19 4.04; Al 3.76 1.39 1.64; C 3.68 1.36 3.77; Al -2.63 9.40 3.25; C -3.18 9.36 5.21"}}, {"copies": 12, "per_nm²": 13.0, "each_further_copy_eV": {"rev-vdW-DF2": 2.62, "r²SCAN+rVV10": 2.59, "optB88-vdW": 2.36, "RPBE": 3.41, "range": "1.05 eV, 38% of their mean size (0.26 eV without RPBE)", "signs": "agree"}, "mean_of_all_copies_eV": {"rev-vdW-DF2": -0.36, "r²SCAN+rVV10": -0.49, "optB88-vdW": -0.4, "RPBE": 0.39}, "in_rev-vdW-DF2": {"copies_by_their_bonds": {"Al to 4 Ru": 5, "Al to 3 Ru": 4, "Al to 1 Ru": 2, "Al to 5 Ru": 1}, "bonds_to_the_slab_Å": {"Al–Ru": "2.36 to 2.98"}, "to_the_nearest_other_copy_Å": "2.10 to 2.81", "contacts_of_bonding_length_between_copies": {"Al–Al": 21, "Al–C": 5}, "mean_bader_charge_e": 1.07, "work_function_eV": 3.87, "largest_move_of_a_slab_atom_Å": 0.66, "the_last_copy_is_bonded": "Al to 1 Ru", "the_last_copy's_wavenumbers_cm-1": "200 226 258 267 296 331 549 705 727 1211 1416 1435 2939 3005 3029", "structure_Å": "Al 3.92 9.32 1.54; C 4.02 8.91 3.57; Al 1.53 6.84 1.97; C 1.64 6.91 3.97; Al -0.92 8.27 1.49; C -0.77 8.51 3.54; Al 4.17 1.46 1.38; C 4.29 2.08 3.26; Al -0.99 2.71 1.74; C -0.97 2.53 3.90; Al 5.95 3.19 2.29; C 6.02 3.63 4.38; Al 1.49 1.19 2.00; C 1.60 0.84 4.02; Al 4.21 6.62 1.47; C 4.63 5.85 3.20; Al -2.46 7.10 3.11; C -3.14 7.25 5.02; Al 1.80 4.04 2.05; C 1.87 4.00 4.10; Al -1.07 5.46 1.58; C -1.21 5.50 3.64; Al 7.41 0.98 3.32; C 6.73 0.57 5.20"}}], "denser_layers": "The search stopped once further copies bound over 3.5 eV more weakly than a lone one on PET-MAD. Beyond 10 in the cell further copies bind over 3.5 eV more weakly than a lone one in rev-vdW-DF2, so those rows are forced packings. A real layer may saturate well before that.", "lower_structures": ["In rev-vdW-DF2, with 11 in the cell, a start in which a copy broke up ended 3.85 eV a cell lower, so that layer is at best metastable.", "In rev-vdW-DF2, with 12 in the cell, a start in which a copy broke up ended 6.24 eV a cell lower, so that layer is at best metastable."], "whether_the_methods_agree_on_further_copies": {"margin_eV": 0.05, "on_each_member's_sign": {"agree": 8, "disagree": 1, "too_close_to_tell": 1}, "on_each_pair's_order": {"agree": 41, "disagree": 1, "too_close_to_tell": 3}}, "run_times": ["a search for a fragment's layers with the learned potential PET-MAD (126 atoms): 4,772 s on 16 vCPUs (AMD EPYC).", "anneals by molecular dynamics, and relaxations with a learned potential, and not DFT, 10 runs (61 to 116 atoms): 66 to 163 s each on one shared H100.", "relaxations with a learned potential, and not DFT, 10 runs (61 to 116 atoms): 1 to 5 s each on one shared H100.", "rev-vdW-DF2 relaxation of a slab in our DFT code, 39 runs (56 to 116 atoms): 27 to 1,407 s each on 16 vCPUs (AMD EPYC, Intel Xeon).", "rev-vdW-DF2 single point on a slab in our DFT code, with a search for lower electronic states, 12 runs (56 to 116 atoms): 19 to 769 s each on 16 vCPUs (AMD EPYC, Intel Xeon).", "r²SCAN+rVV10 single point on a slab in our DFT code, with a search for lower electronic states, 11 runs (56 to 116 atoms): 107 to 501 s each on 16 vCPUs (AMD EPYC, Intel Xeon).", "optB88-vdW single point on a slab in our DFT code, with a search for lower electronic states, 11 runs (56 to 116 atoms): 35 to 239 s each on 16 vCPUs (AMD EPYC, Intel Xeon).", "RPBE single point on a slab in our DFT code, with a search for lower electronic states, 11 runs (56 to 116 atoms): 29 to 105 s each on 16 vCPUs (AMD EPYC, Intel Xeon).", "rev-vdW-DF2 force constants of an adsorbate by finite differences in our DFT code, 10 runs (61 to 116 atoms): 350 to 1,200 s each on 16 vCPUs (AMD EPYC, Intel Xeon)."]}